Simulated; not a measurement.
{"material": "amorphous SiO₂/largely crystalline HfO₂ with an oxide layer of 50% Dy and 50% Gd", "family": "dipole layers between amorphous silica and largely crystalline hafnia", "design": {"dopant": "Dy", "codopant": "Gd", "share": 50}, "added_cations_1e14_per_cm2": {"Dy": 3.63, "Gd": 3.63}, "method": "Learned potentials made this structure. NEP89 quenched the two films, and PET-MAD relaxed them, and then, with every mass set to 25 u, melted the middle of the stack at 5000 K, held it at 3200 K for 4.5 ps, cooled it to 1400 K in 9 ps and then to 100 K, and relaxed it. r²SCAN in VASP at 420 eV (PAW, Γ point, dipole correction) then relaxed it for up to 12 steps, towards 0.12 eV/Å. Atoms tagged 0 stayed where the potentials put them, and those tagged 2 moved as one body. A threshold shift is the vacuum step of a blank, which is the same stack with a layer of HfO₂, less this stack's. The learned potential is poor for open 4f shells, so it melted Y in place of Dy, and only the DFT relaxation tells the two apart. There Dy is trivalent, with its 4f electrons held in the core, so their levels are left out of the gap. The learned potential is poor for open 4f shells, so it melted Y in place of Gd, and only the DFT relaxation tells the two apart. There Gd is trivalent, with its 4f electrons held in the core, so their levels are left out of the gap. Our DFT code has no PAW file of Eu, Gd or Yb with 4f in the core, so VASP calculated these cells. The undoped ones are our DFT code's.", "check_against_measurements": "This method missed its check: for six elements, differences between mean shifts were 0.32 V off, where 0.25 was allowed and predicting no change gives 0.44. That supports a large change's direction, and not its size. The other quantities are unchecked. Measured with Dy alone, in other stacks: about −0.25 V from a 1 nm cap, of which an unknown share reached the interface (Van Elshocht et al., Journal of Vacuum Science and Technology B 27, 209, 2009). Measured with Gd alone, in other stacks: about −0.35 V from a cap of unknown dose, though +0.11 V without the gate's silicon overlayer (Caraveo-Frescas et al., Applied Physics Letters, 2012).", "limits": "There is no silicon channel, gate metal or fixed charge, and the layer was put at the interface by hand. The potentials have no explicit long-range electrostatics. PET-MAD's energies favour large dipoles more than r²SCAN's do, so it probably exaggerates differences between layers. The slab's free faces can set its gap. The melt's height is fixed by an assumed volume for each oxide, which the added thickness mostly repeats.", "note": "This is one small glass. Its step scatters from glass to glass by 0.6 to 1.2 V, depending on the layer, so only the mean of many is a prediction. A state's shares are of its weight inside VASP's PAW spheres, and another division would give other shares.", "caution": "Some of these results are doubtful; see the notes after them.", "zero_of_the_shifts": "The blank only adds HfO₂ to HfO₂, which should shift nothing, yet its vacuum step lies 0.26 ± 0.05 V from that of the stack with no layer, for an unknown cause. So the zero of these shifts is unsure by about that much, and those from the blank were mostly more negative than the measured ones.", "threshold_shift_of_all_cells_V": {"mean": -0.397, "standard_error": 0.07, "cells": 128, "mean_from_the_stack_with_no_layer": -0.133}, "r2SCAN": {"vacuum_step_hafnia_less_silica_eV": -0.032, "slab_gap_eV": 3.673, "highest_filled_state_shares": {"Si": 0.0, "O": 0.95, "Hf": 0.05, "Gd": 0.0, "Dy": 0.0}, "lowest_empty_state_shares": {"Si": 0.05, "O": 0.28, "Hf": 0.19, "Gd": 0.16, "Dy": 0.31}, "threshold_shift_V": -1.594, "largest_force_left_eV_per_angstrom": 0.413, "dopants": {"Dy": {"effective_coordination_number": 4.29, "oxygen_bond_angstrom": 2.205, "share_of_its_oxygens_on_Si": 0.53, "share_of_its_oxygens_on_Hf": 0.6}, "Gd": {"effective_coordination_number": 5.9, "oxygen_bond_angstrom": 2.347, "share_of_its_oxygens_on_Si": 0.27, "share_of_its_oxygens_on_Hf": 0.73}}, "Si_O_Si_bridges": 42, "oxygens_on_one_Si": 12, "O_O_bonds": 0}, "structure_from_the_learned_potentials": {"cell_angstrom": [10.5, 10.5, 29.0], "elements": "Si Si O O Si O O Si O Si Si Si O O O O Si Si O O O O Si O O O O O Si O Si O O O O O Si O Si O Si O O O O O O O O O Si O Si Si Si Si O Si O O O O O Si Si O O O O O O Si O O O O O O Hf O O O O O Hf O O Hf O Hf O O Hf O O O Hf Hf O Hf Hf O O Hf O O O O Hf Hf O Hf Hf Hf O O O O Hf O O O O O O O Hf O Hf Hf O O Hf O O O O Hf Hf Hf O Hf O O Gd O Gd Gd O Dy Dy Dy O O O Gd O O O O O O Dy O", "tags": "10011110111001011101001010100101101010011100011111101000111000010011101011221221211222222111112112122221121222212121111222111111212221212121112211111111111111111111", "positions_angstrom": [[7.783, 3.276, 14.12], [10.06, 7.42, 6.164], [2.42, 7.739, 7.302], [3.796, 8.056, 9.593], [10.434, 9.661, 16.317], [0.657, 3.522, 9.328], [6.299, 4.944, 10.186], [6.4, 3.985, 6.71], [5.774, 10.34, 10.625], [2.329, 0.761, 12.035], [8.702, 1.661, 11.84], [7.18, 6.887, 5.858], [9.618, 8.591, 7.216], [3.953, 0.521, 12.373], [2.889, 2.609, 8.226], [0.833, 9.382, 9.802], [10.128, 3.755, 10.549], [7.701, 4.863, 9.406], [6.654, 5.325, 5.768], [10.248, 5.15, 11.431], [2.307, 5.9, 5.507], [6.117, 7.909, 5.127], [4.929, 4.689, 10.979], [0.992, 3.598, 6.7], [3.929, 4.072, 9.923], [8.722, 7.001, 5.298], [10.024, 7.835, 11.523], [6.251, 1.048, 8.274], [8.091, 9.01, 7.581], [5.056, 4.018, 12.408], [3.432, 8.661, 8.152], [2.186, 0.998, 10.421], [2.169, 7.688, 16.546], [0.709, 1.144, 8.148], [8.629, 3.694, 9.985], [4.889, 4.062, 7.28], [9.123, 6.439, 11.39], [2.571, 5.163, 7.981], [4.986, 8.916, 5.752], [2.094, 7.588, 11.452], [1.602, 0.168, 9.139], [1.394, 9.915, 12.3], [0.806, 8.001, 5.26], [0.138, 6.085, 6.925], [6.625, 2.439, 6.129], [6.269, 10.078, 13.32], [7.986, 1.19, 10.456], [7.69, 1.959, 15.116], [10.132, 2.478, 11.574], [8.493, 6.243, 9.844], [3.667, 7.6, 11.119], [2.778, 10.134, 8.145], [0.891, 8.691, 11.295], [1.266, 2.675, 8.035], [3.678, 4.028, 8.347], [6.469, 0.862, 6.649], [4.388, 6.184, 11.445], [5.231, 10.011, 12.123], [7.674, 2.706, 12.592], [7.447, 4.266, 7.91], [7.717, 10.283, 6.593], [4.834, 8.659, 7.358], [3.55, 8.438, 5.065], [6.938, 0.311, 9.6], [1.484, 5.181, 6.755], [7.299, 7.582, 7.343], [2.171, 2.053, 12.985], [7.774, 9.512, 9.078], [0.069, 9.241, 17.934], [5.354, 0.035, 5.725], [4.558, 8.523, 12.102], [2.321, 7.546, 5.688], [5.171, 4.325, 19.941], [5.364, 9.556, 18.043], [3.737, 4.355, 23.883], [6.182, 7.849, 23.931], [7.869, 0.862, 20.3], [6.502, 6.097, 22.119], [7.619, 0.849, 22.399], [10.45, 4.396, 20.135], [3.781, 6.094, 21.923], [5.22, 0.762, 20.092], [2.676, 7.725, 20.142], [9.036, 9.597, 21.922], [7.619, 4.348, 22.405], [8.99, 7.849, 23.88], [3.736, 0.85, 23.874], [2.37, 7.846, 22.401], [6.177, 0.844, 23.924], [1.419, 4.307, 18.748], [0.06, 2.806, 18.218], [0.294, 6.044, 18.127], [9.312, 9.565, 19.785], [8.584, 4.415, 16.856], [8.983, 0.851, 23.875], [8.205, 6.648, 18.096], [2.935, 5.891, 15.894], [10.284, 6.097, 23.508], [9.291, 3.816, 14.433], [2.37, 4.348, 22.405], [5.035, 9.595, 23.503], [6.501, 2.599, 22.117], [1.256, 9.598, 22.121], [9.355, 2.594, 16.411], [2.876, 5.735, 18.07], [6.181, 4.344, 23.935], [8.075, 2.206, 18.159], [9.029, 2.602, 21.923], [5.033, 6.096, 23.51], [2.367, 0.849, 22.403], [3.78, 2.605, 21.924], [9.303, 6.131, 19.783], [7.622, 7.847, 22.404], [4.109, 2.572, 19.773], [1.251, 6.096, 22.114], [0.72, 2.563, 15.823], [7.948, 6.382, 12.499], [7.888, 7.826, 20.314], [9.264, 2.576, 19.819], [8.988, 4.355, 23.881], [3.783, 9.595, 21.918], [1.25, 2.598, 22.113], [2.699, 0.843, 20.227], [2.727, 9.569, 18.283], [6.604, 4.292, 14.535], [10.373, 0.777, 19.785], [1.514, 7.779, 18.477], [5.485, 2.423, 18.193], [10.282, 9.596, 23.51], [4.172, 6.034, 19.76], [0.932, 7.845, 23.931], [0.926, 0.849, 23.932], [5.032, 2.597, 23.51], [1.416, 10.238, 16.013], [0.93, 4.345, 23.931], [7.947, 4.365, 20.084], [3.739, 7.848, 23.873], [4.022, 9.616, 19.833], [10.281, 2.598, 23.508], [6.641, 7.902, 18.674], [4.253, 0.807, 15.429], [6.614, 0.783, 18.642], [6.506, 9.596, 22.111], [9.029, 6.099, 21.922], [5.844, 5.971, 13.46], [10.458, 7.843, 19.975], [6.744, 4.311, 18.205], [1.453, 0.972, 18.205], [2.66, 4.414, 20.313], [8.092, 10.317, 14.502], [9.611, 6.206, 16.205], [1.031, 3.663, 14.125], [4.406, 6.823, 14.923], [5.542, 6.25, 18.152], [5.191, 7.875, 20.101], [3.533, 9.497, 16.165], [1.018, 5.616, 15.251], [3.192, 4.096, 14.914], [2.706, 2.759, 18.324], [9.42, 0.449, 16.276], [9.08, 0.45, 12.808], [7.878, 9.598, 18.354], [4.261, 2.386, 14.079], [9.595, 8.522, 15.492]]}, "structure_after_r2SCAN": {"cell_angstrom": [10.5, 10.5, 29.0], "elements": "Si Si O O Si O O Si O Si Si Si O O O O Si Si O O O O Si O O O O O Si O Si O O O O O Si O Si O Si O O O O O O O O O Si O Si Si Si Si O Si O O O O O Si Si O O O O O O Si O O O O O O Hf O O O O O Hf O O Hf O Hf O O Hf O O O Hf Hf O Hf Hf O O Hf O O O O Hf Hf O Hf Hf Hf O O O O Hf O O O O O O O Hf O Hf Hf O O Hf O O O O Hf Hf Hf O Hf O O Gd O Gd Gd O Dy Dy Dy O O O Gd O O O O O O Dy O", "tags": "10011110111001011101001010100101101010011100011111101000111000010011101011221221211222222111112112122221121222212121111222111111212221212121112211111111111111111111", "positions_angstrom": [[7.975, 3.178, 13.952], [10.06, 7.42, 6.164], [2.42, 7.739, 7.302], [3.788, 8.034, 9.578], [10.985, 9.923, 15.687], [0.593, 3.556, 9.259], [6.262, 5.346, 9.978], [6.4, 3.985, 6.71], [5.954, 10.497, 10.786], [2.44, 0.826, 11.99], [8.758, 1.588, 11.678], [7.18, 6.887, 5.858], [9.618, 8.591, 7.216], [3.968, 0.347, 12.462], [2.889, 2.609, 8.226], [0.85, 9.415, 9.816], [10.085, 3.774, 10.494], [7.716, 5.006, 9.349], [6.654, 5.325, 5.768], [10.356, 5.159, 11.372], [2.307, 5.9, 5.507], [6.117, 7.909, 5.127], [5.022, 4.782, 10.863], [0.992, 3.598, 6.7], [4.015, 4.047, 9.893], [8.722, 7.001, 5.298], [10.143, 7.85, 11.526], [6.251, 1.048, 8.274], [8.091, 9.01, 7.581], [5.416, 4.009, 12.177], [3.432, 8.661, 8.152], [2.322, 0.985, 10.366], [2.378, 7.975, 15.909], [0.709, 1.144, 8.148], [8.534, 3.831, 10.082], [4.889, 4.062, 7.28], [9.248, 6.483, 11.308], [2.571, 5.163, 7.981], [4.986, 8.916, 5.752], [2.211, 7.796, 11.58], [1.622, 0.182, 9.136], [1.36, 10.104, 12.281], [0.806, 8.001, 5.26], [0.138, 6.085, 6.925], [6.625, 2.439, 6.129], [6.204, 10.054, 13.56], [8.153, 1.248, 10.207], [7.933, 1.976, 15.06], [10.162, 2.454, 11.443], [8.648, 6.319, 9.744], [3.739, 7.632, 11.125], [2.778, 10.134, 8.145], [0.939, 8.812, 11.345], [1.266, 2.675, 8.035], [3.678, 4.028, 8.347], [6.469, 0.862, 6.649], [4.256, 6.129, 11.452], [5.346, 9.992, 12.204], [7.664, 2.512, 12.485], [7.447, 4.266, 7.91], [7.717, 10.283, 6.593], [4.834, 8.659, 7.358], [3.55, 8.438, 5.065], [6.984, 0.338, 9.583], [1.484, 5.181, 6.755], [7.299, 7.582, 7.343], [2.469, 2.275, 12.687], [7.719, 9.476, 9.072], [0.67, 9.524, 17.288], [5.354, 0.035, 5.725], [4.838, 8.465, 11.962], [2.321, 7.546, 5.688], [5.852, 4.71, 19.287], [6.056, 9.924, 17.424], [4.496, 4.708, 23.24], [6.941, 8.202, 23.287], [8.624, 1.18, 19.664], [7.261, 6.45, 21.475], [8.378, 1.202, 21.755], [11.158, 4.7, 19.601], [4.54, 6.447, 21.279], [5.952, 1.106, 19.47], [3.381, 8.104, 19.551], [9.795, 9.95, 21.278], [8.378, 4.702, 21.761], [9.749, 8.203, 23.236], [4.495, 1.203, 23.23], [3.13, 8.2, 21.757], [6.936, 1.198, 23.28], [2.084, 4.671, 18.213], [0.764, 3.211, 17.582], [0.92, 6.346, 17.624], [10.023, 9.963, 19.128], [9.249, 4.761, 16.132], [9.743, 1.204, 23.232], [8.818, 6.94, 17.542], [3.262, 6.246, 15.406], [11.043, 6.45, 22.864], [9.568, 3.564, 13.921], [3.13, 4.702, 21.761], [5.794, 9.948, 22.859], [7.26, 2.952, 21.473], [2.015, 9.951, 21.477], [9.969, 2.872, 15.924], [3.452, 6.2, 17.497], [6.94, 4.697, 23.291], [8.777, 2.607, 17.633], [9.788, 2.956, 21.279], [5.792, 6.449, 22.867], [3.126, 1.202, 21.76], [4.539, 2.958, 21.28], [9.968, 6.452, 19.211], [8.381, 8.2, 21.761], [4.812, 2.932, 19.129], [2.01, 6.45, 21.47], [1.343, 2.875, 15.233], [8.064, 6.401, 12.391], [8.6, 8.194, 19.684], [10.042, 2.873, 19.218], [9.747, 4.708, 23.237], [4.542, 9.948, 21.274], [2.009, 2.951, 21.47], [3.463, 1.206, 19.506], [3.377, 9.794, 17.586], [6.87, 4.267, 14.405], [11.119, 1.121, 19.024], [2.122, 8.144, 17.947], [6.178, 2.775, 17.592], [11.042, 9.95, 22.866], [4.862, 6.424, 19.146], [1.691, 8.198, 23.287], [1.686, 1.202, 23.288], [5.792, 2.951, 22.866], [1.939, 10.391, 15.184], [1.69, 4.698, 23.287], [8.668, 4.747, 19.48], [4.499, 8.201, 23.229], [4.686, 10.002, 19.165], [11.04, 2.951, 22.864], [7.306, 8.279, 18.105], [4.199, 1.321, 15.541], [7.302, 1.154, 18.035], [7.266, 9.949, 21.467], [9.789, 6.452, 21.278], [6.004, 5.951, 13.36], [11.141, 8.211, 19.375], [7.424, 4.704, 17.577], [2.297, 1.426, 17.16], [3.388, 4.787, 19.7], [8.34, 10.389, 14.436], [10.246, 6.651, 15.778], [1.258, 3.981, 13.506], [4.751, 7.281, 14.642], [6.179, 6.669, 17.524], [5.881, 8.26, 19.496], [4.061, 9.657, 15.422], [1.411, 5.842, 14.617], [3.757, 4.594, 14.339], [3.432, 3.244, 17.667], [10.059, 0.773, 15.675], [9.057, 0.281, 12.532], [8.546, 9.957, 17.691], [4.456, 2.653, 13.941], [9.972, 8.824, 14.984]]}, "notes_on_the_results": {"known_limit": "Where our DFT code holds a lanthanide's 4f shell in the core, it uses pslibrary's PAW files with an added f projector. That projector was set by agreement with VASP, so a repeat in VASP isn't wholly independent. "}, "run_times": ["melt and quench of 2 cells with the learned potential PET-MAD, 64 runs (164 atoms): 2,118 to 5,476 s each on 4 vCPUs (AMD EPYC, Intel Xeon).", "r²SCAN relaxation in VASP, 128 runs (164 atoms): 1,031 to 5,583 s each on 16 vCPUs (AMD EPYC, Intel Xeon).", "HSE06 single point in VASP, 4 runs (164 atoms): 1,487 to 2,239 s each on 16 vCPUs (AMD EPYC)."]}